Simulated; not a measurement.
{"film": "amorphous Ga–Zn oxide (Ga:Zn = 2:1)", "defect": "two H in an oxygen vacancy", "series": "Pairs of H in oxygen vacancies in amorphous Ga–Zn oxide (Ga:Zn = 2:1), from site to site", "method": "Plane-wave PAW DFT in our DFT code, at the one k-point (¼, ¼, ¼) and at the film's own fixed lattice. r²SCAN found the structures, with the middle of a smooth cutoff at 330 eV in the searches and then at 540 eV. HSE06, DD-PBE0 and HISS are single points at those structures, at 510 eV. DD-PBE0 has 1/ε∞ = 0.313 of exact exchange, by the film's calculated ε∞, and HISS is a double range-separated hybrid. An even number of electrons was relaxed without spin, and then tested for a lower magnetic state in r²SCAN, but in the hybrids only at saddles with a narrow gap. \"HSE06, relaxed\" is no single point, but has each structure converged again in HSE06. At each charge DFT relaxed starting structures about the site, and for a full shell that stayed there a learned potential proposed more. The lowest form at the site was taken, which needn't be the lowest in the cell. Where hops were searched, it then settled, step by step, into any lower minimum that it reaches with its electrons kept, either over less than 0.2 eV or, if that minimum is no hop away, by a way no higher than its lowest hop. Values are for the settled form unless they say otherwise. At charge 0 only forms with both H on metals were searched, and others may lie lower. At +2, which was searched less widely, the pair is H₂, or one H on metal with a hydroxyl near it. A formation energy has the Fermi level at the conduction edge, counts O from ½O₂ and H from ½H₂ at rest, and has Kumagai and Oba's correction for a charge's images. A level (q/q′) is the Fermi level at which those charges tie. Levels are counted from the same method's conduction edge in the perfect cell, with its atoms at rest, so a negative one is in the gap and a positive one in the band. That edge is at Γ, from a 2×2×2 mesh. Electrons that spread over more than a quarter of the atoms are the band's, and give no value. Atoms' shares and charges, lengths and harmonic wavenumbers are r²SCAN's. A free energy adds the ideal gas and three modes for each atom that comes or goes, and no other change in the film's vibrations or edges. To see whether the glass itself had relaxed, each full shell's form was undone, with any missing O put back in the best of up to 25 holes. A form one hop away wasn't, and may include such a gain. It's the end of one of the lowest few hops, and others may end lower. In, Ga and Zn count as bonded to O within 2.65, 2.35 and 2.5 Å, and to H within 2.45, 2.2 and 2.25. A bond to O is broken or made if it passes that by 0.15 Å on both sides. Coordinates are in Å from the O, the vacant site, the H or the middle of two H.", "film's_making": "The film is modelled by 8 cubic, periodic and stoichiometric cells of 168 atoms, with no surface and no hydrogen of their own. A learned potential cooled each from a melt, at 10 K/ps from 1,900 to 700 K, at no pressure. r²SCAN relaxed the cells to zero pressure, though a cube keeps a shear stress of about 1 GPa, and aged them: it put a vacancy (neutral, and +2) or a proton at each O, or a hydride beside each metal atom, relaxed, undid that and relaxed again, and kept any form that was over 0.04 eV lower with no O–O or metal–metal bond. A wider search can still find lower ones. A sputtered or ALD film isn't made so, and its structure may differ.", "known_errors": "At 34 sites r²SCAN's search was repeated with twice the effort and another seed. Of their 60 forms, 49 kept their energy within 0.05 eV. Seven came out lower, by up to 0.4 eV (about 30% of r²SCAN's gap), and four higher, by up to 0.75. Forms in five compositions were relaxed again in cells eight times as large, in r²SCAN at the lower cutoff and with no new search. Some bare vacancies then gave their electrons to the band, and fell by 0.4 to 1.5 eV (30% of r²SCAN's gap or more), so the small cell can hold forms that a film wouldn't. They were all three neutral ones whose filled level lay within 0.3 eV of the conduction edge, three of 13 from there to 0.7, and seven of nine at +1 within 0.6, but none of 13 deeper forms. With electrons kept at the defect, 39 levels moved by 0.05 eV (root mean square; 4% of that gap), and 81 formation energies by 0.06, but 20 others, in which more than five atoms move over 0.5 Å, by 0.18 (15%). At the same structures, 16 r²SCAN levels differed in VASP by 0.04 eV, and 40 formation energies by 0.07 (root mean squares; 3 and 5% of the gap). From each method's conduction edge, 29 levels lay on average 0.57 eV higher in r²SCAN than in the RPA with G₀W₀'s edge, and 0.40 higher in HSE06 (19 and 14% of G₀W₀'s gap). DD-PBE0's and HISS's differed from the RPA's by 2 and 5% of it (root mean squares), though their gaps are 17% wider.", "lab_check": "We found no measured thermodynamic level or formation energy of this defect in an amorphous film, so those and their trends with composition are unchecked. HSE06's gap of amorphous InGaZnO₄ is 21% under measured ones, and DD-PBE0's and HISS's are 8 to 9% over.", "cell": {"atoms": "Ga48 Zn24 O96", "side_Å": 12.83, "film's_density_g/cm³": 5.08}, "site": "cell 1, site 114 (Ga3), an O that was chosen at random, apart from its cell's others, but its defect then led to a lower form of the cell, in which it needn't be a typical one", "that_O_in_the_perfect_film": {"its_metals_(and_how_many_O_each_has)": "Ga at 1.86 Å (4 O), Ga at 1.87 Å (4 O), Ga at 1.94 Å (4 O)", "Bader_charge_e": -1.33, "electron's_potential_energy_over_the_mean_at_O_eV": -0.88}, "cell's_gap_eV": {"r²SCAN": 2.09, "HSE06": 3.3, "DD-PBE0": 4.65, "HISS": 4.27, "HSE06, relaxed": 3.33}, "calculated_static_permittivity_in_the_correction": 10.4, "charges": [{"charge": "+2", "starting_structures": "31", "hydrogen_is": "one H on metal and a hydroxyl", "hydrogen": [{"nearest_O_Å": 2.503, "its_metals": "Ga at 1.74 Å (4 O), Ga at 1.78 Å (4 O)", "other_H_Å": 3.066, "Bader_charge_e": -0.48}, {"nearest_O_Å": 0.975, "next_O_Å": 2.47, "between_those_O_Å": 3.18, "nearest_O's_metals": "Ga at 1.91 Å (4 O), Ga at 2.02 Å (4 O)", "other_H_Å": 3.066}], "from_the_chosen_site_Å": 1.52, "film's_change": {"furthest_move": "Ga by 1.04 Å", "move_over_0.5_Å": "4 Ga, 2 Zn and 3 O", "bonds_broken": "4 Ga–O and 1 Zn–O", "bonds_made": "5 Ga–O and 2 Zn–O"}, "atoms_within_3.5_Å_xyz": "Ga 0.85 1.19 0.42; H 0.81 -0.33 1.26; H -0.81 0.33 -1.26; O -0.14 1.04 -1.33; Ga -0.38 -1.65 1.29; O -0.56 -2.00 -0.51; O -0.74 1.73 1.26; O 2.28 0.39 -0.63; Ga 1.42 0.51 -2.29; O -1.45 -0.61 2.44; Zn 1.03 -2.66 -1.48; O 1.13 -1.18 -2.94; O 1.68 2.83 0.72; Ga -1.92 2.79 0.35; Ga -1.10 1.14 3.01", "H's_wavenumbers_cm⁻¹": [3605, 1467, 979, 957, 786, 709], "of_which_the_images'_correction_in_r²SCAN_eV": 0.47, "to_add_for_a_free_energy_eV": {"note": "Those two gases can't be in equilibrium together. In H₂, water sets a far lower potential for O, which wasn't calculated."}}, {"charge": "+1", "starting_structures": "2, of which 1 trapped their charge elsewhere in the film and 1 gave electrons to the conduction band", "no_form": "r²SCAN found none here, and the hybrids weren't tried."}, {"charge": "0", "starting_structures": "39", "hydrogen_is": "two H on metals", "hydrogen": [{"nearest_O_Å": 2.639, "its_metals": "Ga at 1.55 Å (3 O)", "other_H_Å": 2.198, "Bader_charge_e": -0.42}, {"nearest_O_Å": 2.463, "its_metals": "Ga at 1.58 Å (3 O), Ga at 1.94 Å (4 O)", "other_H_Å": 2.198, "Bader_charge_e": -0.44}], "from_the_chosen_site_Å": 0.37, "film's_change": {"furthest_move": "Zn by 0.74 Å", "move_over_0.5_Å": "2 Zn and 1 O", "bonds_broken": "4 Zn–O", "bonds_made": "1 Ga–O and 4 Zn–O"}, "atoms_within_3.5_Å_xyz": "H 0.35 0.99 0.31; H -0.35 -0.99 -0.31; Ga 1.19 -0.86 -0.66; Ga -0.62 1.88 -0.51; O 1.50 0.40 -2.05; O 2.41 -0.89 0.79; Ga -2.10 -1.68 0.18; O -1.20 1.47 -2.29; O -2.21 2.08 0.37; O -2.94 -0.38 1.23; O -1.05 -2.85 1.15; O 1.61 -2.34 -1.65; O -2.31 -1.81 -1.62; Ga 0.16 0.69 -3.30; Ga -2.47 1.26 2.12", "H's_wavenumbers_cm⁻¹": [1937, 1815, 950, 672, 630, 590], "a_lower_form_one_hop_away": {"hop": "from two H on metals to one H on metal and a hydroxyl", "barrier_in_r²SCAN_eV": 1.36}, "to_add_for_a_free_energy_eV": {"for its H, against 0.05 bar of H₂": {"100 °C": 0.64}, "note": "Those two gases can't be in equilibrium together. In H₂, water sets a far lower potential for O, which wasn't calculated."}}], "notes": ["Adding this defect and undoing it lowered the cell by 0.14 eV in r²SCAN, so the search began again from the lower cell, in which the chosen O may have moved, and all values are counted from that.", "At charge +2, the film doesn't go back once the defect is undone, but in r²SCAN stays 0.89 eV over where it began.", "In r²SCAN, the other charge is the stable one after that hop."], "note_on_the_runs": "A run of rough relaxations has up to four, with the time of all and the steps of the longest.", "run_times": ["rough r²SCAN relaxations of a search, in our DFT code, 62 runs (168 to 169 atoms): 75 to 1,527 s each on 4 vCPUs (AMD EPYC, Intel Xeon).", "relaxations with a learned potential, and not DFT, 4 runs (169 atoms): 3 to 8 s each on one shared H100.", "r²SCAN relaxation and single point, in our DFT code, 4 runs (168 to 169 atoms): 174 to 308 s each on 8 vCPUs (AMD EPYC, Intel Xeon).", "single points in HSE06, DD-PBE0, HISS, with the search for lower states, in our DFT code, 3 runs (168 to 169 atoms): 36 to 47 s each on one H100.", "HSE06 relaxation and single point, in our DFT code, 3 runs (168 to 169 atoms): 21 to 25 s each on one H100.", "r²SCAN force constants by finite differences, in our DFT code, 3 runs (168 to 169 atoms): 167 to 728 s each on 8 vCPUs (AMD EPYC, Intel Xeon).", "the molecule O₂ in each method, in our DFT code (2 atoms): 43 s on one H200.", "the molecule H₂ in each method, in our DFT code (2 atoms): 56 s on one H200.", "rough r²SCAN relaxations of a search, in our DFT code (168 atoms): 7 s on one H200.", "single points in r²SCAN, HSE06, DD-PBE0, HISS, with the search for lower states, in our DFT code (168 atoms): 172 s on one H100.", "single points in HSE06, with the search for lower states, in our DFT code (168 atoms): 38 s on one H100.", "r²SCAN relaxation and single point, in our DFT code (168 atoms): 11 s on one H200."]}